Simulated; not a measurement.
{"material": "amorphous Al₅₁Si₃₉K₁₀ oxide", "nominal_atomic_percent": {"Al": 19.65, "K": 3.85, "O": 61.46, "Si": 15.03}, "how_its_cells_were_made": "The learned potential PET-MAD-S 1.6 cooled 6 melts of about 102 atoms (starting temperature 3800 to 4300 K) at 84 to 94 K/ps, with its pressure corrected to DFT's, to 45% of their starting temperature, and then to 300 K in a few ps. VASP, in r²SCAN+rVV10 without spin, then relaxed each glass's atoms and volume at 0 K. Springs kept the hot anions from pairing. So fast a quench leaves more disorder than a real glass has, and the composition may really crystallise or unmix.", "cell": "Number 4 of 6. One cell's values scatter about the glass's.", "atoms_in_the_cell": {"Al": 20, "K": 4, "O": 64, "Si": 16}, "structure": {"method": "A learned potential's quench, last relaxed in r²SCAN+rVV10 by our DFT code.", "cubic_cell_side_angstrom": 11.353, "positions_angstrom": {"Al": [[2.15, 8.76, 5.57], [7.05, 1.06, 4.03], [5.59, 10.06, 2.84], [2.77, 9.82, 2.77], [9.25, 8.25, 0.99], [0.62, 9.57, 0.05], [6.27, 3.71, 2.15], [9.14, 0.51, 7.48], [3.69, 6.04, 5.31], [1.0, 3.59, 1.05], [5.1, 8.82, 5.17], [3.19, 4.42, 3.06], [11.2, 4.22, 3.44], [1.78, 6.71, 7.63], [2.17, 1.84, 10.95], [1.92, 7.25, 2.88], [3.89, 4.65, 0.13], [4.34, 2.61, 9.18], [1.0, 0.43, 2.31], [6.96, 6.42, 8.63]], "K": [[3.66, 10.47, 8.61], [10.2, 3.97, 9.47], [10.08, 6.71, 6.41], [8.87, 0.15, 1.26]], "O": [[7.88, 4.88, 5.61], [0.73, 3.16, 7.02], [6.31, 8.69, 3.79], [5.59, 8.09, 1.03], [10.45, 1.03, 6.1], [7.91, 7.61, 7.7], [3.72, 3.67, 4.53], [2.93, 6.05, 3.71], [3.31, 6.24, 11.19], [3.72, 7.8, 5.66], [6.54, 0.82, 5.68], [6.1, 9.16, 6.53], [2.6, 3.48, 0.18], [1.74, 8.71, 3.87], [0.93, 5.33, 8.3], [8.07, 1.91, 7.46], [10.94, 0.43, 3.33], [1.56, 3.94, 2.75], [1.08, 7.84, 6.54], [0.73, 2.06, 9.95], [1.05, 0.61, 7.82], [8.69, 1.49, 4.09], [5.86, 3.21, 6.01], [2.61, 10.4, 5.96], [1.22, 7.99, 10.93], [3.63, 8.82, 10.71], [10.01, 5.27, 4.17], [8.43, 8.66, 5.32], [7.65, 4.23, 3.04], [4.25, 9.9, 4.03], [5.96, 7.26, 9.77], [2.59, 5.37, 6.55], [0.55, 5.02, 11.34], [1.62, 1.4, 5.4], [5.08, 3.99, 10.26], [6.75, 11.27, 2.81], [7.87, 8.13, 11.31], [7.86, 6.66, 3.71], [2.41, 0.15, 3.41], [6.09, 5.37, 7.55], [9.73, 6.58, 0.85], [10.98, 2.83, 4.4], [8.42, 10.31, 7.32], [1.15, 1.72, 1.14], [5.84, 2.4, 3.49], [10.64, 4.14, 1.77], [6.93, 3.28, 0.56], [0.55, 6.42, 2.31], [2.79, 7.41, 8.79], [5.48, 1.78, 8.13], [6.38, 5.75, 0.45], [5.37, 5.66, 5.07], [3.6, 1.36, 10.14], [1.46, 10.27, 1.51], [3.09, 8.15, 1.9], [3.09, 3.45, 8.29], [10.32, 9.49, 0.48], [4.13, 1.19, 5.2], [4.32, 10.23, 1.57], [8.71, 8.85, 2.59], [10.08, 0.67, 8.93], [4.53, 4.31, 1.86], [7.61, 4.98, 9.65], [0.91, 10.81, 10.17]], "Si": [[1.87, 4.2, 7.59], [6.64, 4.45, 10.82], [8.4, 5.2, 4.05], [4.83, 2.58, 4.78], [4.16, 8.77, 0.85], [6.52, 7.32, 11.27], [7.69, 8.96, 6.79], [0.64, 1.59, 6.62], [7.92, 8.25, 3.82], [2.76, 0.34, 5.01], [6.56, 1.81, 6.95], [6.33, 4.9, 6.08], [10.25, 1.43, 4.38], [11.0, 5.71, 1.13], [2.65, 7.49, 10.38], [0.29, 0.64, 9.29]]}}, "density": {"method": "The volume that VASP's r²SCAN+rVV10 gave after the learned potential's quench.", "known_error": "It was 4% from the measured density (root mean square) in 45 oxide glasses and dense films.", "g_per_cm3": 2.46}, "thermal_conductivity": {"method": "Calculated by the harmonic theory of Allen and Feldman, in r²SCAN+rVV10 without spin, by our plane-wave PAW DFT code. That relaxed the cell's atoms again at its volume, to 0.003 eV/Å, and found its force constants by perturbation theory, at 500 eV and Γ. They were interpolated to 4×4×4 wavevectors, with the long-ranged forces of the Born charges. A mode's diffusivity sums its couplings to the others by the heat flux, and we gave that sum's delta function a Gaussian's standard deviation of 1.4 meV, which is four spacings of the lower half of the modes. The modes have Bose–Einstein statistics, and the structure is frozen at every temperature. Anharmonicity, the long free paths of sound waves, any electrons' heat and a film's interfaces are left out.", "known_error": "It usually reads low, and it failed its check on films. For about 55 bulk oxide glasses at room temperature, it gave a median 0.8 of the measured value, and 0.65 to 1.1 for eight in ten. About a quarter of those were measured as diffusivities, which we multiplied by our own heat capacities. For 19 oxide and nitride films the median was 0.8 too, but that range was 0.5 to 1.6, and it predicted the changes between one laboratory's films no better than assuming none. In–Zn and In–Ga–Zn oxides read 0.45 to 0.75, and no oxide of Hf or Zr could be checked. Other temperatures are nearly unchecked, and the cold values can be much lower still, as Si₃N₄'s was at 100 K.", "at_300_k_w_per_m_k": 0.859, "along_x_y_and_z_at_300_k_w_per_m_k": [0.867, 0.876, 0.835], "by_temperature_w_per_m_k": {"100 K": 0.409, "150 K": 0.58, "200 K": 0.704, "250 K": 0.793, "300 K": 0.859, "400 K": 0.948, "500 K": 1.0, "600 K": 1.03}}, "dielectric_response": {"method": "Perturbation theory in r²SCAN+rVV10 by our DFT code, on a shifted 2×2×2 mesh, with the ions' part from the harmonic modes at Γ. One soft mode can dominate that part in a cell.", "known_error": "These weren't themselves checked against measurements. In 356 oxide cells both constants were a median 2% above those of a method in VASP, whose static constant erred by about 25% against measured oxides. That one was 1.6 to 1.8 times too high for five of nine films with much La or Zr, and only 0.4 to 0.6 of the four highest measured constants, those of Nb₂O₅, SrTa₂O₆, LaLuO₃ and a bismuth borate.", "electronic_dielectric_constant": 2.33, "static_dielectric_constant": 5.55, "mean_born_charges_e": {"Al": 2.62, "K": 1.21, "O": -1.65, "Si": 3.05}}, "run_times": ["r²SCAN+rVV10 relaxation, perturbation theory with a field and Allen–Feldman sums in our DFT code (104 atoms): 386 s on 16 vCPUs (AMD EPYC)."]}